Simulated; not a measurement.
{"formula": "C12H16O2", "space_group": "P2_1/c", "property": "Bader charges", "method": {"name": "r²SCAN+rVV10, with Bader's analysis of the density", "program": "our DFT code", "known_error": "In our tests on over 100 crystals, our DFT code's and VASP's mean charges of an element differed by 0.01 e in the median, and by about 0.3 e at most, in perchlorates, where our DFT code's match a calculation with all the electrons."}, "notes": ["Sites are numbered by element in the order of the structure's list, and are given only where an element's atoms differ by 0.05 e or more.", "A Bader charge is not an oxidation state: in a salt it's usually smaller, and in an alloy it also counts how the atoms share the space.", "Our own script averages the atoms' charges, and gives any maximum of the density on a bond between two like atoms of a non-metal or metalloid to those atoms.", "The remaining notes are on the crystal's structure and ground state.", "In a crystal of molecules, the gap in r²SCAN+rVV10 was typically 35 to 45% narrower than by G₀W₀ in our tests."], "structure": {"cell": {"a": 8.194, "b": 5.385, "c": 12.845, "beta": 125.21}, "sites": [["C", "4e", 0.0122, 0.2425, 0.3534], ["C", "4e", 0.0421, 0.528, 0.0976], ["C", "4e", 0.1253, 0.6183, 0.0206], ["C", "4e", 0.2288, 0.1864, 0.9233], ["C", "4e", 0.3384, 0.5413, 0.0747], ["C", "4e", 0.3544, 0.2385, 0.5637], ["H", "4e", 0.1076, 0.6815, 0.5044], ["H", "4e", 0.1485, 0.0886, 0.6787], ["H", "4e", 0.2376, -0.0108, 0.9075], ["H", "4e", 0.2823, 0.2109, 0.3747], ["H", "4e", 0.3035, 0.1614, 0.1145], ["H", "4e", 0.3872, 0.635, 0.0213], ["H", "4e", 0.4371, 0.6028, 0.1739], ["H", "4e", 0.5106, 0.2094, 0.1094], ["O", "4e", 0.1195, 0.6389, 0.7384]], "relaxed_in": "r²SCAN+rVV10", "starting_structure": "a measured one from the Crystallography Open Database"}, "values": {"mean_charges_e": {"C": 0.17, "H": 0.03, "O": -1.22}, "charges_of_unlike_sites_e": {"C1": 1.01, "C2": -0.03, "C3": 0.03, "C4": -0.04, "C5": 0.03, "C6": 0.01, "H1": 0.01, "H2": 0.05, "H3": 0.05, "H4": 0.07, "H5": -0.01, "H6": 0.0, "H7": 0.01, "H8": 0.03}, "mean_basin_volumes_Å3": {"C": 7.7, "H": 6.4, "O": 18.0}}, "ground_state": {"method": "r²SCAN+rVV10", "program": "our DFT code", "energy_above_hull_meV_per_atom": 150, "magnetic_order": "none"}, "notes_on_the_results": {"notes": ["The remaining notes are on the crystal's structure and ground state.", "Its volume ends 7% smaller than in the measured structure from which it began. The calculation leaves out thermal and zero-point expansion."]}, "run_times": {"this_property": ["Our DFT code, r²SCAN+rVV10 single point with Bader charges (60 atoms, 90 k-points): 22 s on 16 vCPUs (Intel Xeon)."]}}